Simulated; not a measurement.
{"formula": "ZnInAlS4", "space_group": "I-4", "property": "orbital make-up of the electronic states", "method": {"name": "r²SCAN, with Löwdin's projections of the states", "program": "our DFT code", "known_error": "In our tests on 61 crystals, our DFT code and VASP agreed within 0.05 eV on a centre and 1 point on a share nine times in ten, but another choice of orbitals often changes a share by 10 to 60% of itself, and typically moves a centre by 0.1 eV, or by 0.3 for an early metal's d and 0.7 for a metal's p."}, "notes": ["Our DFT code projects the states on free atoms' orbitals, made orthogonal by Löwdin's method, and our own script averages over energy, so counts and shares are approximate.", "A shell's centre is the mean energy of the middle 80% of its filled states, over all its element's atoms, and its marks are the means around their 10% and 90% points. Its count includes its share of the bonds, so a formally empty shell has one too.", "In our tests against measurement (in arXiv:1505.05245 and arXiv:2007.11150), r²SCAN put the d states of Zn and Cd 1.6 to 3.2 eV too high.", "Energies are from the valence-band top, and states are counted down to −17 eV. A shell may have gaps between its marks, so its centre is a mean and needn't be a level. Weight in a distant band can pull a mark far out, and the centre too.", "The shares of the highest filled and the lowest empty state are means over any states that are degenerate with them. Those within 0.3 eV can differ, since a flatter band nearby can outweigh that state.", "These states are calculated without spin–orbit coupling, which would split In 5p.", "The remaining notes are on the crystal's structure and ground state.", "The gap in r²SCAN is typically 20 to 30% too narrow, by our tests."], "caution": "Some of these results are doubtful; see the notes after them.", "values": {"filled_shells": {"Zn 3d": {"electrons_per_atom": 10.0, "centre_eV": -5.75, "lower_mark_eV": -5.9, "upper_mark_eV": -4.9}, "In 5s": {"electrons_per_atom": 0.9, "centre_eV": -5.86, "lower_mark_eV": -12.5, "upper_mark_eV": -3.2}, "In 5p": {"electrons_per_atom": 1.5, "centre_eV": null, "lower_mark_eV": null, "upper_mark_eV": -1.2}, "Al 3p": {"electrons_per_atom": 1.6, "centre_eV": null, "lower_mark_eV": null, "upper_mark_eV": -1.5}, "S 3p": {"electrons_per_atom": 4.8, "centre_eV": -1.96, "lower_mark_eV": -4.8, "upper_mark_eV": -0.3}}, "shares_within_0.3_eV_of_the_valence_band_top_percent": {"S 3p": 93, "Zn 3d": 2, "In 5p": 1, "the rest": 3}, "shares_within_0.3_eV_of_the_conduction_band_bottom_percent": {"In 5s": 34, "S 3p": 24, "In 5p": 2, "the rest": 41}, "shares_of_the_highest_filled_state_percent": {"S 3p": 94, "Zn 3d": 3, "the rest": 3}, "shares_of_the_lowest_empty_state_percent": {"In 5s": 34, "S 3p": 20, "the rest": 45}}, "structure": {"cell": {"a": 5.526, "c": 10.413}, "sites": [["Zn", "2a", 0, 0, 0], ["In", "2b", 0, 0, 0.5], ["Al", "2c", 0, 0.5, 0.25], ["S", "8g", 0.2345, 0.2444, 0.1354]], "relaxed_in": "r²SCAN", "starting_structure": "a calculated one, made by putting other elements into a structure from the Materials Project or the Crystallography Open Database and relaxing it with the learned potential PET-OMat"}, "ground_state": {"method": "r²SCAN", "program": "our DFT code", "energy_above_hull_meV_per_atom": 3, "magnetic_order": "none"}, "notes_on_the_results": {"notes": ["Part of In 5p lies far down, among the s bands, which pull its lower mark down to −12.2 eV, and can pull its centre too, which comes out at −5.20 eV, so neither is given as a value.", "Part of Al 3p lies far down, among the s bands, which pull its lower mark down to −12.2 eV, and can pull its centre too, which comes out at −6.05 eV, so neither is given as a value.", "The rest of the states lies in shells that aren't named, such as most elements' outer s, or in no orbital, as between the atoms. At the conduction-band bottom it is so large that the named shells are a poor description. Most metals' empty p shells aren't projected on, so their neighbours' counts and shares take in part of that weight."]}, "run_times": {"this_property": ["Our DFT code, r²SCAN single point with density of states (7 atoms, 5×5×5 k-mesh, 12×12×12 k-mesh for the density of states): 13 s on 16 vCPUs (AMD EPYC)."]}}